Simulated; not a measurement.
{"formula": "FrPO2N2H4", "space_group": "P4_32_12", "property": "relaxed structure and formation energy", "method": {"name": "r²SCAN", "program": "dft", "known_error": "On compounds other than oxides and halides in our tests, it missed measured formation enthalpies by 0.06 eV per atom and volumes by 1.6% on average."}, "notes": ["A learned potential took the relaxation's first steps, and DFT finished it. No distortion of lower symmetry was looked for, except any that an order of spins or orbitals brings, so the crystal may be unstable against one.", "The values with spin–orbit coupling rest on a further run, with no atom moved. All the others leave it out.", "The hull is built from a list of measured and predicted phases of these elements, in the same method. Most of those were relaxed by a learned potential and then loosely by DFT, which in a few left the potential's cell as it was.", "The formation energy leaves out zero-point energy, which matters with so much hydrogen, and in our tests those of compounds rich in N–H bonds lay 0.06 to 0.19 eV per atom below their measured enthalpies.", "A label such as H1 counts that element's sites, in the structure's order.", "Our list of phases has no other structure of this formula, so none was compared.", "Nearly all the compounds of Fr from which the hull is built are copies of like elements' compounds, so a missing competing phase is likelier than usual.", "Francium has no stable isotope, so this crystal is radioactive.", "The gap in r²SCAN is typically 20 to 30% too narrow, by our tests."], "structure": {"cell": {"a": 5.707, "c": 15.596}, "sites": [["Fr", "4a", 0.1467, 0.1467, 0], ["P", "4a", 0.6053, 0.6053, 0], ["O", "8b", 0.1503, 0.128, 0.2082], ["N", "8b", 0.1395, 0.6922, 0.1718], ["H", "8b", 0.0219, 0.3677, 0.4409], ["H", "8b", 0.2112, 0.2184, 0.6129]], "relaxed_in": "r²SCAN", "before_relaxation": {"source": "a guess, made by putting other elements into another crystal's structure, with its cell estimated from like compounds, by learned potentials and a fit to DFT's volumes", "space_group": "P4_32_12", "cell": {"a": 5.631, "c": 15.633}, "sites": [["Fr", "4a", 0.1289, 0.1289, 0], ["P", "4a", 0.5881, 0.5881, 0], ["O", "8b", 0.1332, 0.1486, 0.2068], ["N", "8b", 0.1212, 0.702, 0.1724], ["H", "8b", 0.0287, 0.3843, 0.4424], ["H", "8b", 0.2263, 0.2281, 0.6126]]}}, "values": {"formation_energy_eV_per_atom": -1.135, "energy_above_hull_meV_per_atom": 0, "band_gap_eV": 5.03, "gap_is_direct": true, "least_direct_gap_eV": 5.03, "density_g_per_cm3": 4.16, "volume_Å3_per_atom": 12.7, "magnetic_order": "none", "formation_energy_with_spin_orbit_eV_per_atom": -1.135, "band_gap_with_spin_orbit_eV": 5.04, "least_direct_gap_with_spin_orbit_eV": 5.04, "dimensions_of_bonding": 3, "is_polar": false, "nearest_neighbours_Å": {"N–H": 1.02, "P–O": 1.5, "Fr–O": 3.18}, "neighbours": {"Fr": "6 O (2 at 3.18, 2 at 3.22 and 2 at 3.25 Å) and 6 N (2 at 3.62, 2 at 3.69 and 2 at 3.73 Å) [2 more N at 4.11 Å]", "P": "2 O at 1.50 Å (119° apart) and 2 N at 1.69 Å", "O": "1 P at 1.50 Å and 3 Fr (1 at 3.18, 1 at 3.22 and 1 at 3.25 Å)", "N": "2 H at 1.02 Å (109° apart), 1 P at 1.69 Å and 3 Fr (1 at 3.62, 1 at 3.69 and 1 at 3.73 Å)", "H1": "1 N at 1.02 Å, facing 1 O at 2.27 Å (N–H···O 169°)", "H2": "1 N at 1.02 Å, facing 1 N at 2.26 Å (N–H···N 171°)"}, "shortest_distances_of_other_pairs_Å": {"Fr–P": 3.7}, "lowest_mixture_of_other_formulas": [{"formula": "NH4PO2N2H4", "space_group": "P2_1/c", "share_of_atoms": 0.368, "formation_energy_eV_per_atom": -0.801, "structure_is_from": "the Materials Project"}, {"formula": "Fr4P2O7", "space_group": "P6_3/mmc", "share_of_atoms": 0.274, "formation_energy_eV_per_atom": -2.352, "structure_is_by_analogy": true}, {"formula": "NH3", "space_group": "P2_13", "share_of_atoms": 0.253, "formation_energy_eV_per_atom": -0.34, "structure_is_from": "the Materials Project"}, {"formula": "Fr3P6N11", "space_group": "P4_132", "share_of_atoms": 0.105, "formation_energy_eV_per_atom": -0.732, "structure_is_by_analogy": true}], "energy_above_that_mixture_meV_per_atom": -33}, "notes_on_the_results": {"notes": ["The formation energy is relative to bcc Fr (a calculated form, as the solid has never been made), black P (measured enthalpies usually start from red P or else from white P, which lies higher), O₂ molecules, N₂ molecules and H₂ molecules.", "The relaxed crystal is itself among the listed phases, one built by analogy with a form of CsPO₂N₂H₄.", "No moments survive from a start with parallel spins.", "The band gap is direct, at Γ."]}, "run_times": {"relaxation_and_ground_state": ["The learned potential PET-MAD, first guess at the structure, which DFT may not use (40 atoms): 16 s on 4 vCPUs (AMD EPYC).", "r²SCAN single point, 2 runs (40 atoms, 16 k-points): 40 s and 2.4 min (spin-polarised) on 4 vCPUs (Intel Xeon).", "r²SCAN single point (40 atoms, 100 k-points): 26 s on 16 vCPUs (Intel Xeon).", "r²SCAN relaxation (40 atoms, 16 k-points, 7 steps): 49 s on 16 vCPUs (Intel Xeon).", "r²SCAN single point with band energies (40 atoms, 16 k-points, bands at 30 k-points): 42 s on 16 vCPUs (Intel Xeon).", "r²SCAN single point with band energies (40 atoms, 16 k-points, bands at 3 k-points): 55 s on 4 vCPUs (Intel Xeon).", "r²SCAN+SOC single point with band energies (40 atoms, 16 k-points, bands at 9 k-points): 3.5 min on 16 vCPUs (Intel Xeon).", "Together these used 1.7 vCPU-hours."]}}